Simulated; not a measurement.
{"material": "Sb(0001) on LaPO₄(001) (monazite structure)", "family": "metal films on oxides and halides", "design": {"metal": "Sb(0001)", "substrate": "LaPO4(001)"}, "interface": "Sb(0001) on LaPO₄(001) (monazite structure)", "metal_structure": "α-arsenic", "model": "A clean film on a clean face, at 0 K. It is strained to a common cell with at least six of its atoms to a layer, and never to a smaller one or a multiple of that, even where the two lattices match, so it usually meets the face at many different sites. The work of adhesion is the work to part them, or twice the metal's surface energy if that is less. The contact angle follows from it by the Young–Dupré equation.", "method": "r²SCAN+rVV10 with PAW at 450 eV, in the DFT code. The learned potential PET-MAD searched for the face's reconstruction and the film's placing, and DFT relaxed the lowest that it found, with the ceramic's lower half held and the film's outer layers rigid. There is no dipole correction. Each material's crystal and surface energy, and an insulator's band edges, were calculated once beforehand, and aren't among this design's timed runs.", "check_against_measurements": {"summary": "The work of adhesion was compared with published wetting, mostly read at second hand (Harding 1970, Ogino 1973, Li 1992, Gladkikh 2015, and others). Nearly all is of liquid drops, whose works were divided by 0.78, the median ratio of the liquids' measured tensions to the calculated surface energies. On 46 pairs, changes were 0.73 J/m² off, against 0.84 for predicting none, but changes of substrate alone were no better than predicting none, and Fe, Co and Ni on silica came out about 1 J/m² too low. So the least change is supported only for a change of metal. A single contact angle, fitted to all pairs, does better, at 0.60. Pairs that reacted in the laboratory were left out, though some are allowed here, such as Ti on MgO. The angle was not scored, and the height and the barrier are unchecked. Three pairs that were found later, on Y₂O₃ and BaTiO₃, were missed by 0.4 to 0.6 J/m², and leave those figures nearly as they are. Only 16 of the listed crystals were compared, so the rest are unchecked, as are films of Sb, Bi and compounds.", "properties": {"work of adhesion": {"bar": "missed, with an error in a change of 0.73 J/m² where at most 0.45 was allowed, and 73% of signs right where 80% were needed", "least_change_taken_as_resolved": "0.8 J/m²"}}, "failed": {"a work of adhesion's change between two substrates": "an error in a change of 0.68 J/m², against a bar of 0.45 and 0.60 for predicting no change"}}, "known_limit": "The work to part is the strained film's, while the metal's surface energy is the unstrained one. The contact angle, the cap on the work of adhesion and any interface energy therefore mix the two, and may be biased where the strain changes the film's area by over 5%, as it does in this cell. The size of that bias wasn't calculated.", "work_of_adhesion_J_per_m2": 0.31, "work_to_part_J_per_m2": 0.31, "work_to_part_before_sides_relax_J_per_m2": 0.33, "work_to_part_by_PET_MAD_J_per_m2": 0.14, "given_back_as_sides_relax_J_per_m2": {"film": 0.01, "ceramic": 0.01}, "contact_angle_degrees": 89, "metal_surface_energy_J_per_m2": 0.3, "ceramic_surface_energy_mean_of_both_faces_J_per_m2": 0.88, "first_layer_above_highest_ceramic_atom_angstrom": 2.38, "first_layer_to_nearest_ceramic_atom": {"Sb–O": {"least_angstrom": 3.04, "mean_angstrom": 3.36, "film_atoms": 6, "film_atoms_near_the_least": 4, "near_means_within_angstrom": 0.35}, "Sb–P": {"least_angstrom": 3.83, "mean_angstrom": 4.26, "film_atoms": 6, "film_atoms_near_the_least": 2, "near_means_within_angstrom": 0.35}, "Sb–La": {"least_angstrom": 4.03, "mean_angstrom": 4.31, "film_atoms": 6, "film_atoms_near_the_least": 4, "near_means_within_angstrom": 0.35}}, "in_the_top_angstrom_of_a_cell_of_the_bare_face": "3 O and 1 P", "area_angstrom2": 91.8, "film_principal_strains": [0.0001, -0.0572], "angle_as_laid_between_film_shortest_in_plane_bond_and_face_shortest_repeat_degrees": 0.0, "k_mesh": [4, 2, 1], "electron_barrier_with_HSE06_edges_eV": 3.28, "ceramic_HSE06_gap_on_its_mesh_eV": 7.56, "barrier_range_over_the_middle_atoms_eV": 0.29, "barrier_definition": "The bulk's HSE06 conduction edge, lined up on the electrostatic potential at the slab's middle atoms, less the slab's r²SCAN+rVV10 Fermi level. The range is the span of those atoms' line-ups. That span is between single sites of a thin, relaxed slab, and isn't the mean's error. In 173 test designs the innermost atoms alone moved the mean by at most about 0.25 eV.", "bulk_HSE06_and_r2SCAN_edges_seconds_on_16_CPUs": 391, "crystals": ["LaPO₄ is indexed in P21/c, with a = 6.492 Å, b = 7.067 Å, c = 8.277 Å, β = 126.6°, as DFT relaxed it. It started from the Crystallography Open Database's entry 9001647, which PET-MAD relaxed first.", "Sb is indexed in R-3m, with a = 4.328 Å, c = 11.344 Å, as DFT relaxed it. It started from the Crystallography Open Database's entry 9009655, which PET-MAD relaxed first."], "structure_relaxed_by_PET_MAD": {"cell_angstrom": [[0.0, 7.067, 0.0], [-12.985, 0.0, 0.0], [0.0, 0.0, 35.679]], "elements": ["O", "O", "O", "O", "O", "O", "P", "P", "La", "La", "O", "O", "O", "O", "La", "La", "P", "P", "O", "O", "O", "O", "O", "O", "O", "O", "O", "O", "O", "O", "P", "P", "La", "La", "O", "O", "O", "O", "La", "La", "P", "P", "O", "O", "O", "O", "O", "O", "O", "O", "O", "O", "O", "O", "P", "P", "La", "La", "O", "O", "O", "O", "La", "La", "P", "P", "O", "O", "O", "O", "O", "O", "O", "O", "O", "O", "O", "O", "P", "P", "La", "La", "O", "O", "O", "O", "La", "La", "P", "P", "O", "O", "O", "O", "O", "O", "Sb", "Sb", "Sb", "Sb", "Sb", "Sb", "Sb", "Sb", "Sb", "Sb", "Sb", "Sb", "Sb", "Sb", "Sb", "Sb", "Sb", "Sb", "Sb", "Sb", "Sb", "Sb", "Sb", "Sb", "Sb", "Sb", "Sb", "Sb", "Sb", "Sb", "Sb", "Sb", "Sb", "Sb", "Sb", "Sb"], "positions_angstrom": [[-2.747, 4.569, 5.5], [-9.239, 4.569, 5.5], [-4.834, 5.979, 6.173], [-11.326, 5.979, 6.173], [-2.872, 1.461, 6.116], [-9.364, 1.461, 6.116], [-3.884, 4.799, 6.497], [-10.376, 4.799, 6.497], [-0.722, 4.774, 6.806], [-7.214, 4.774, 6.806], [-0.865, 0.094, 6.893], [-7.358, 0.094, 6.893], [-4.889, 3.61, 6.661], [-11.381, 3.61, 6.661], [-5.006, 1.177, 7.192], [-11.499, 1.177, 7.192], [-1.877, 1.218, 7.222], [-8.37, 1.218, 7.222], [-3.092, 5.051, 7.824], [-9.584, 5.051, 7.824], [-0.953, 2.432, 7.559], [-7.445, 2.432, 7.559], [-2.699, 0.913, 8.509], [-9.191, 0.913, 8.509], [-5.349, 6.437, 8.881], [-11.841, 6.437, 8.881], [-0.707, 4.799, 9.354], [-7.199, 4.799, 9.354], [-5.318, 2.118, 9.42], [-11.81, 2.118, 9.42], [-6.325, 5.946, 9.961], [-12.818, 5.946, 9.961], [-3.127, 5.952, 10.063], [-9.619, 5.952, 10.063], [-3.387, 3.492, 10.309], [-9.879, 3.492, 10.309], [-0.832, 7.02, 10.408], [-7.325, 7.02, 10.408], [-1.141, 2.402, 10.437], [-7.633, 2.402, 10.437], [-4.416, 2.398, 10.63], [-10.909, 2.398, 10.63], [-5.423, 5.467, 11.097], [-11.915, 5.467, 11.097], [-3.589, 1.175, 11.101], [-10.082, 1.175, 11.101], [-5.395, 2.762, 11.758], [-11.887, 2.762, 11.758], [-1.355, 4.308, 12.096], [-7.85, 4.311, 12.083], [-3.18, 5.88, 12.755], [-9.677, 5.874, 12.75], [-1.341, 1.585, 12.778], [-7.828, 1.588, 12.762], [-2.334, 4.67, 13.227], [-8.828, 4.663, 13.216], [-5.608, 4.661, 13.406], [-12.098, 4.663, 13.41], [-5.925, 0.05, 13.475], [-12.425, 0.05, 13.487], [-3.354, 3.569, 13.566], [-9.846, 3.562, 13.554], [-3.641, 1.11, 13.798], [-10.134, 1.102, 13.779], [-0.439, 1.133, 13.923], [-6.931, 1.126, 13.908], [-1.43, 4.975, 14.43], [-7.922, 4.966, 14.416], [-6.069, 2.279, 14.512], [-12.552, 2.287, 14.513], [-1.412, 0.661, 15.014], [-7.918, 0.633, 14.976], [-4.029, 6.157, 15.378], [-10.542, 6.128, 15.367], [-5.798, 4.654, 16.316], [-12.285, 4.632, 16.36], [-3.72, 1.994, 16.068], [-10.208, 1.962, 16.048], [-4.87, 5.865, 16.652], [-11.361, 5.854, 16.659], [-1.724, 5.896, 16.691], [-8.208, 5.894, 16.668], [-1.888, 3.454, 17.134], [-8.395, 3.465, 17.073], [-5.876, 6.998, 16.963], [-12.372, 6.987, 16.965], [-6.076, 2.322, 17.094], [-12.556, 2.296, 17.09], [-2.89, 2.279, 17.352], [-9.358, 2.265, 17.314], [-3.888, 5.622, 17.776], [-10.363, 5.647, 17.775], [-1.945, 1.105, 17.706], [-8.368, 1.119, 17.647], [-3.987, 2.556, 18.388], [-10.431, 2.491, 18.38], [-9.26, 7.409, 20.711], [-7.065, 10.929, 20.686], [-13.554, 7.366, 20.782], [-11.531, 10.956, 20.777], [-17.912, 7.437, 20.649], [-15.66, 11.022, 20.712], [-9.253, 12.06, 22.245], [-7.074, 8.541, 22.269], [-13.595, 12.096, 22.445], [-11.404, 8.538, 22.318], [-17.895, 12.105, 22.229], [-15.751, 8.582, 22.224], [-9.248, 9.592, 24.887], [-7.084, 6.059, 24.887], [-13.576, 9.592, 24.887], [-11.412, 6.059, 24.887], [-17.904, 9.592, 24.887], [-15.74, 6.059, 24.887], [-9.248, 7.237, 26.398], [-7.084, 10.77, 26.398], [-13.576, 7.237, 26.398], [-11.412, 10.77, 26.398], [-17.905, 7.237, 26.398], [-15.74, 10.77, 26.398], [-9.248, 11.948, 28.669], [-7.084, 8.414, 28.669], [-13.576, 11.948, 28.669], [-11.412, 8.414, 28.669], [-17.905, 11.948, 28.669], [-15.74, 8.414, 28.669], [-9.248, 9.592, 30.179], [-7.084, 6.059, 30.179], [-13.576, 9.592, 30.179], [-11.412, 6.059, 30.179], [-17.904, 9.592, 30.179], [-15.74, 6.059, 30.179]]}, "structure_relaxed_by_DFT": {"cell_angstrom": [[0.0, 7.067, 0.0], [-12.985, 0.0, 0.0], [0.0, 0.0, 35.679]], "elements": ["O", "O", "O", "O", "O", "O", "P", "P", "La", "La", "O", "O", "O", "O", "La", "La", "P", "P", "O", "O", "O", "O", "O", "O", "O", "O", "O", "O", "O", "O", "P", "P", "La", "La", "O", "O", "O", "O", "La", "La", "P", "P", "O", "O", "O", "O", "O", "O", "O", "O", "O", "O", "O", "O", "P", "P", "La", "La", "O", "O", "O", "O", "La", "La", "P", "P", "O", "O", "O", "O", "O", "O", "O", "O", "O", "O", "O", "O", "P", "P", "La", "La", "O", "O", "O", "O", "La", "La", "P", "P", "O", "O", "O", "O", "O", "O", "Sb", "Sb", "Sb", "Sb", "Sb", "Sb", "Sb", "Sb", "Sb", "Sb", "Sb", "Sb", "Sb", "Sb", "Sb", "Sb", "Sb", "Sb", "Sb", "Sb", "Sb", "Sb", "Sb", "Sb", "Sb", "Sb", "Sb", "Sb", "Sb", "Sb", "Sb", "Sb", "Sb", "Sb", "Sb", "Sb"], "positions_angstrom": [[-2.747, 4.569, 5.5], [-9.239, 4.569, 5.5], [-4.834, 5.979, 6.173], [-11.326, 5.979, 6.173], [-2.872, 1.461, 6.116], [-9.364, 1.461, 6.116], [-3.884, 4.799, 6.497], [-10.376, 4.799, 6.497], [-0.722, 4.774, 6.806], [-7.214, 4.774, 6.806], [-0.865, 0.094, 6.893], [-7.358, 0.094, 6.893], [-4.889, 3.61, 6.661], [-11.381, 3.61, 6.661], [-5.006, 1.177, 7.192], [-11.499, 1.177, 7.192], [-1.877, 1.218, 7.222], [-8.37, 1.218, 7.222], [-3.092, 5.051, 7.824], [-9.584, 5.051, 7.824], [-0.953, 2.432, 7.559], [-7.445, 2.432, 7.559], [-2.699, 0.913, 8.509], [-9.191, 0.913, 8.509], [-5.349, 6.437, 8.881], [-11.841, 6.437, 8.881], [-0.707, 4.799, 9.354], [-7.199, 4.799, 9.354], [-5.318, 2.118, 9.42], [-11.81, 2.118, 9.42], [-6.325, 5.946, 9.961], [-12.818, 5.946, 9.961], [-3.127, 5.952, 10.063], [-9.619, 5.952, 10.063], [-3.387, 3.492, 10.309], [-9.879, 3.492, 10.309], [-0.832, 7.02, 10.408], [-7.325, 7.02, 10.408], [-1.141, 2.402, 10.437], [-7.633, 2.402, 10.437], [-4.416, 2.398, 10.63], [-10.909, 2.398, 10.63], [-5.423, 5.467, 11.097], [-11.915, 5.467, 11.097], [-3.589, 1.175, 11.101], [-10.082, 1.175, 11.101], [-5.395, 2.762, 11.758], [-11.887, 2.762, 11.758], [-1.35, 4.316, 12.068], [-7.847, 4.316, 12.056], [-3.167, 5.889, 12.729], [-9.668, 5.882, 12.725], [-1.338, 1.6, 12.744], [-7.829, 1.598, 12.73], [-2.331, 4.67, 13.2], [-8.827, 4.664, 13.19], [-5.615, 4.66, 13.405], [-12.107, 4.66, 13.408], [-5.93, 0.048, 13.438], [-12.427, 0.049, 13.447], [-3.358, 3.572, 13.521], [-9.85, 3.565, 13.516], [-3.64, 1.112, 13.776], [-10.135, 1.104, 13.764], [-0.445, 1.125, 13.89], [-6.937, 1.122, 13.876], [-1.431, 4.954, 14.411], [-7.924, 4.951, 14.397], [-6.076, 2.269, 14.494], [-12.562, 2.272, 14.503], [-1.432, 0.627, 14.955], [-7.931, 0.615, 14.93], [-4.04, 6.148, 15.329], [-10.55, 6.124, 15.327], [-5.8, 4.648, 16.275], [-12.288, 4.633, 16.328], [-3.704, 2.016, 16.017], [-10.194, 1.982, 16.011], [-4.874, 5.862, 16.608], [-11.362, 5.855, 16.624], [-1.733, 5.893, 16.661], [-8.216, 5.891, 16.634], [-1.868, 3.456, 17.106], [-8.38, 3.47, 17.058], [-5.885, 6.993, 16.91], [-12.373, 6.988, 16.926], [-6.055, 2.319, 17.082], [-12.536, 2.3, 17.092], [-2.876, 2.281, 17.307], [-9.343, 2.268, 17.282], [-3.892, 5.625, 17.728], [-10.361, 5.648, 17.735], [-1.938, 1.1, 17.648], [-8.355, 1.118, 17.602], [-3.978, 2.545, 18.339], [-10.421, 2.482, 18.343], [-9.281, 7.417, 20.718], [-7.07, 10.944, 20.656], [-13.558, 7.36, 20.8], [-11.56, 10.98, 20.772], [-17.937, 7.42, 20.664], [-15.644, 11.022, 20.742], [-9.271, 12.068, 22.222], [-7.094, 8.553, 22.256], [-13.597, 12.099, 22.477], [-11.415, 8.572, 22.318], [-17.902, 12.099, 22.222], [-15.768, 8.581, 22.222], [-9.252, 9.595, 24.835], [-7.088, 6.062, 24.835], [-13.58, 9.595, 24.835], [-11.416, 6.062, 24.835], [-17.908, 9.595, 24.835], [-15.744, 6.062, 24.835], [-9.252, 7.24, 26.346], [-7.088, 10.773, 26.346], [-13.58, 7.24, 26.346], [-11.416, 10.773, 26.346], [-17.908, 7.24, 26.346], [-15.744, 10.773, 26.346], [-9.252, 11.951, 28.617], [-7.088, 8.417, 28.617], [-13.58, 11.951, 28.617], [-11.416, 8.417, 28.617], [-17.908, 11.951, 28.617], [-15.744, 8.417, 28.617], [-9.252, 9.595, 30.127], [-7.088, 6.062, 30.127], [-13.58, 9.595, 30.127], [-11.416, 6.062, 30.127], [-17.908, 9.595, 30.127], [-15.744, 6.062, 30.127]]}, "run_times": ["search of a film's placings with PET-MAD (132 atoms): 100 s on 16 vCPUs (AMD EPYC).", "r²SCAN+rVV10 relaxation of a slab, 5 runs (36 to 132 atoms): 21 to 226 s each on 16 vCPUs (AMD EPYC, Intel Xeon).", "r²SCAN+rVV10 levels of a slab (132 atoms): 80 s on 16 vCPUs (AMD EPYC)."]}